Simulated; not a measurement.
{"step": "CH4* → CH3* + H*", "face": "θ-CuAl₂(001)", "about": "Part of a network of reactions for the thermal atomic layer deposition of CuAl2 on itself. The slab was cut from the crystal at rev-vdW-DF2's lattice (a = 6.044, c = 4.870 Å), and is 7.1 Å thick, with its lowest 55% of atoms held and Al outermost. In rev-vdW-DF2 it had the lowest surface energy of 29 endings of 9 low-index faces that aren't polar, each in its smallest cell, at chemical potentials midway between those of the film's equilibria with its two neighbouring solids. In rev-vdW-DF2's tests of this slab with Cl, CO and an adatom, a finer k-mesh than the energies' moved an energy of adsorption by up to 0.07 eV (5.8%), a wider cell (where the site was the same) by 0.02 eV (1.8%), and more held layers by 0.10 eV (8.0%), where the percentages are of those energies' mean size. The film is taken to be this form of the crystal, though it may grow in another, or be amorphous.", "method": "Plane-wave PAW DFT in our DFT code. rev-vdW-DF2 made the structures and vibrations, from starts that learned potentials proposed, and r²SCAN+rVV10, optB88-vdW and RPBE are single points on those structures. optB88-vdW is close kin to rev-vdW-DF2, so their agreement shows little, and RPBE has no dispersion, so it binds large fragments too weakly. A star marks what is adsorbed. Each fragment is alone in its cell on a clean face, where a film that grows is crowded and rough. Energies are electronic, with no zero-point energy unless they say so. The slab is Al64Cu24, with its lowest 48 atoms held, in a cell of 1.46 nm² by 25 Å, with a dipole correction. Its k-mesh is 3×3 for structures and 3×3 for energies, which are extrapolated from a Gaussian smearing of 0.2 eV. Each energy had a search for lower electronic states. rev-vdW-DF2's also tested for a magnet, and the other methods have spin only where it found one. Wavenumbers are with the slab held still, so by the reduced mass the stretch of a bond to one of its atoms is too low, by up to about half where that atom is much the lighter. Reactants and products are each at their lowest found, and apart, from runs that aren't among those timed here. Free molecules and solids were relaxed in rev-vdW-DF2 too, in cells and meshes of their own, and each method has one cutoff for them and the slab. Atoms count as bonded within 1.22 times the sum of their covalent radii plus 0.1 Å, and hollows of different stacking aren't told apart.", "search": "The learned potential PET-MAD began 18 scans and 40 guesses with the bonds half made, and refined the lowest, which it also tried at 24 other places. Another learned potential climbed from 32 copies of the lowest tops. DFT tried 3 of the lowest paths, and a lower one may exist. Moves between sites and conformers are taken to be faster than the step. One calculator jumped between all these structures, which is the likely cause of any warning on its trajectory's energy.", "known_errors": ["Against 15 barriers of small molecules on Ru, Rh, Ir and NiAl, derived from measurements (three are those of functionals that match molecular beams, one of them RPBE), the mean absolute error was 0.41 eV (46% of the mean size) in rev-vdW-DF2, 0.50 (55%) in r²SCAN+rVV10, 0.35 (39%) in optB88-vdW and 0.16 (18%) in RPBE. On average rev-vdW-DF2 put the 7 from the gas 0.56 eV (77%) too low, the 5 splittings on the surface 0.29 eV (31%) too low and the 3 recombinations 0.28 eV (22%) too high. In rev-vdW-DF2, 29 differences between them of over 0.2 eV (0.87 on average) were 58% off, and 86% had the right sign. So rev-vdW-DF2 missed our pass mark (0.2 eV and 25%, with differences under 50% off and 85% right in sign). RPBE met it. Trends between faces are barely tested. No measured case had a halogen, a precursor or a large ligand, or was on Mo or a silicide.", "A random 162 steps were searched again on PET-MAD alone, about three times as hard and from another seed. In rev-vdW-DF2 its top was over 0.1 eV lower (about 14% of a typical barrier) in 24, and that much higher in 11. Only 10 of the lower ones were converged saddles that lead to the products, and those were at most 0.5 eV lower.", "As a test of the program alone, VASP made r²SCAN+rVV10 single points on the same structures for 1099 steps of smaller fragments without spin. Its barriers differed from our DFT code's by a mean 0.004 eV (0.6% of their mean size), and by at most 0.03."], "outcome": "The top is a saddle that was converged on DFT's forces, with a negative curvature along its mode. DFT relaxations from its two sides gave the structures before and after it. Those could stop at 0.05 eV/Å, so either may be a shelf and no true minimum.", "top_above_the_reactants_eV": {"rev-vdW-DF2": 1.43, "r²SCAN+rVV10": 1.39, "optB88-vdW": 1.49, "RPBE": 1.61, "range": "0.22 eV, 15% of their mean size (0.10 eV without RPBE)"}, "top_above_the_free_molecule_eV": {"rev-vdW-DF2": 1.31, "r²SCAN+rVV10": 1.27, "optB88-vdW": 1.33, "RPBE": 1.65, "range": "0.38 eV, 27% of their mean size (0.06 eV without RPBE)", "signs": "agree"}, "reaction_energy_eV": {"rev-vdW-DF2": 0.22, "r²SCAN+rVV10": 0.29, "optB88-vdW": 0.13, "RPBE": 0.35, "range": "0.22 eV, 89% of their mean size (0.16 eV without RPBE)", "signs": "agree"}, "rates": {"about": "By transition-state theory, at kT/h over the highest in free energy of the top and the two sides, with no tunnelling, diffusion or count of equivalent paths. Where two fragments meet, a constant is per site, and is to be multiplied by both coverages. The adsorbate's atoms vibrate harmonically on a rigid slab, with imaginary modes and those under 50 cm⁻¹ raised to that, which understates the entropy of what is loosely bound.", "°C": [200, 300, 400], "forward": {"rev-vdW-DF2_zero_point_change_to_the_top_eV": -0.14, "rev-vdW-DF2_prefactor_over_the_top_at_300_°C_per_s": "3.2e+10", "log10_rate_constant_per_s": {"rev-vdW-DF2": [-3.2, -0.9, 0.8], "r²SCAN+rVV10": [-2.8, -0.5, 1.1], "optB88-vdW": [-3.8, -1.3, 0.4], "RPBE": [-5.1, -2.4, -0.5], "range": [2.3, 1.9, 1.6], "range_without_RPBE": [1.0, 0.8, 0.7]}}, "backward": {"rev-vdW-DF2_zero_point_change_to_the_top_eV": -0.02, "rev-vdW-DF2_prefactor_over_the_top_at_300_°C_per_s": "4.0e+12", "log10_rate_constant_per_s": {"rev-vdW-DF2": [-0.1, 2.1, 3.7], "r²SCAN+rVV10": [1.1, 3.1, 4.5], "optB88-vdW": [-1.7, 0.9, 2.6], "RPBE": [-0.6, 1.7, 3.3], "range": [2.8, 2.2, 1.9], "range_without_RPBE": [2.8, 2.2, 1.9]}}, "from_the_gas": {"about": "Of an ideal gas that is trapped at every collision, and then either leaves or takes this step, on 15 sites a nm².", "collisions_per_site_and_s_at_10_Pa": [20000.0, 18000.0, 17000.0], "log10_chance_per_collision": {"rev-vdW-DF2": [-14.6, -12.2, -10.5], "r²SCAN+rVV10": [-14.1, -11.9, -10.2], "optB88-vdW": [-14.8, -12.4, -10.7], "RPBE": [-18.2, -15.2, -13.1], "range": [4.1, 3.3, 2.9], "range_without_RPBE": [0.7, 0.5, 0.5]}}}, "in_rev-vdW-DF2": {"apart": {"CH4*": "no bond to the slab", "CH3*": "C to 1 Al", "H*": "H to 1 Al"}, "along_the_path": {"before": {"eV_against_the_top_on_the_structures_mesh": -1.43, "parting_C1–H2_Å": 1.1, "bonded": "no bond to the slab"}, "top": {"eV_against_the_top_on_the_structures_mesh": 0.0, "parting_C1–H2_Å": 1.48, "bonded": "C to 1 Al; H to 1 Al"}, "after": {"eV_against_the_top_on_the_structures_mesh": -1.29, "parting_C1–H2_Å": 2.58, "bonded": "C to 1 Al; H to 2 Al"}}, "at_the_top": {"bonds_to_the_slab_Å": {"C1–Al(s)": [2.21], "H2–Al(s)": [1.76]}, "own_bonds_Å": {"C1–H3": 1.11, "C1–H4": 1.1, "C1–H5": 1.1}, "bader_charge_e": -0.83, "bader_charges_e": {"C1": -0.47, "H2": -0.44, "H3": 0.03, "H4": 0.03, "H5": 0.03}, "work_function_eV": {"clean": 4.06, "with_it": 3.94}, "largest_move_of_a_slab_atom_Å": 0.36, "wavenumbers_cm-1": "1366i 65 95 158 332 477 722 923 1119 1379 1391 1457 2868 2988 3046", "structure_Å": "C1 0.00 0.00 2.38; H2 -0.78 -0.77 1.40; H3 0.78 0.79 2.43; H4 -0.90 0.38 2.90; H5 0.39 -0.89 2.89; Al(s) 0.12 0.12 0.18"}}, "notes": ["No barrier was sought between the gas and its adsorbed state."], "run_times": ["a search for a fragment's poses with the learned potential PET-MAD (93 atoms): 103 s on 16 vCPUs (AMD EPYC).", "a search for a step's saddles with the learned potential PET-MAD (93 atoms): 646 s on 16 vCPUs (AMD EPYC).", "rev-vdW-DF2 search for a saddle and its ends in our DFT code, with the learned potential PET-MAD choosing the steps (93 atoms): 1,189 s on 16 vCPUs (AMD EPYC).", "rev-vdW-DF2 relaxation of a slab in our DFT code (88 atoms): 45 s on 16 vCPUs (AMD EPYC).", "rev-vdW-DF2 single point on a slab in our DFT code, with a search for lower electronic states, 3 runs (88 to 93 atoms): 29 to 309 s each on 16 vCPUs (AMD EPYC).", "r²SCAN+rVV10 single point on a slab in our DFT code, with a search for lower electronic states, 2 runs (88 to 93 atoms): 112 to 174 s each on 16 vCPUs (AMD EPYC).", "optB88-vdW single point on a slab in our DFT code, with a search for lower electronic states, 2 runs (88 to 93 atoms): 32 to 77 s each on 16 vCPUs (AMD EPYC).", "RPBE single point on a slab in our DFT code, with a search for lower electronic states, 2 runs (88 to 93 atoms): 34 to 47 s each on 16 vCPUs (AMD EPYC).", "searches for saddles and their ends with a learned potential, and not DFT (93 atoms): 8 s on one shared H100.", "rev-vdW-DF2 force constants of an adsorbate by finite differences in our DFT code (93 atoms): 988 s on 16 vCPUs (AMD EPYC)."]}